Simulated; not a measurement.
{"material": "amorphous Ti₇₉Pb₂₁ oxide", "family": "optical oxide films and glasses", "design": {"base": "Ti", "second": "Pb", "second_percent": 21, "third": null, "third_percent": 0, "fourth": null, "fourth_percent": 0}, "nominal_atomic_percent": {"O": 64.16, "Pb": 7.53, "Ti": 28.32}, "method": "One cell of this glass, which learned potentials quenched from the melt and DFT then relaxed. One cell's values scatter about the glass's. Springs kept the hot anions from pairing. So fast a quench leaves more disorder than a real glass has, and the composition may really crystallise or unmix. VASP then calculated the cells in r²SCAN+rVV10 at one k-point, without spin. A learned potential proposes how the ions follow a strain or a field, and directions in which it slides are pinned. That can leave one cell's modulus a fifth too high. The moduli are Voigt's averages, an upper bound. Neighbours are counted within 1.32 times the cation's usual distance to its three nearest anions, and their means are over the cations. The mean bond length averages each kind of bond's median. The formation energy is from the elements' crystals and molecules, with no correction. The electrons' responses are plain r²SCAN's. The spectrum is of independent electrons on a finer mesh, with the empty bands raised by HSE06's shift. Tauc's line is fitted where α is 30,000 to 200,000 per cm, and no gap is given where it ends well below the cells' lowest transitions. The index is at 633 nm, from ε∞ in a finite field, with that spectrum's dispersion.", "check_against_measurements": {"summary": "Against measurements on dense films and bulk glasses of oxides and oxynitrides, this method's mean error, and its root-mean-square error in a change, were: density 1% low and 5% (45 cases); Young's modulus 18% low and 21% (29 cases); index 1% high and 3% (34 cases); dielectric constant κ 3% low and 37% (76 cases); Tauc gap 13% low and 23% (31 cases, and 1 with no value). Over amorphous materials of all sorts, they were 1% high and 2% for 50 bond lengths, and 1% high and 13% for 53 coordination numbers. No formation energy or thermal conductivity was compared.", "properties": {"density": {"bar": "met", "least_change_taken_as_resolved": "12%"}, "Young's modulus": {"bar": "missed, with an error in a change of 21% (23% among films), against a bar of 11% and 64% for predicting no change", "least_change_taken_as_resolved": "26%"}, "refractive index": {"bar": "missed, with an error in a change of 4.1% among films, against a bar of 3.5% and 19% for predicting no change", "least_change_taken_as_resolved": "7%"}, "dielectric constant κ": {"bar": "missed, with an error in a change of 37% (45% among films), against a bar of 15% and 90% for predicting no change", "least_change_taken_as_resolved": "57%"}, "Tauc gap": {"bar": "missed, with an error in a change of 23%, against a bar of 9% and 39% for predicting no change", "least_change_taken_as_resolved": "26%"}, "mean bond length": {"bar": "missed, with an error in a change of 2.7% among films, against a bar of 2% and 22% for predicting no change", "least_change_taken_as_resolved": "4%"}, "mean coordination number": {"bar": "missed, with an error in a change of 13% (15% among films), against a bar of 10% and 69% for predicting no change", "least_change_taken_as_resolved": "17%"}}}, "atoms_in_the_cell": {"O": 63, "Pb": 7, "Ti": 28}, "density_g_per_cm3": 5.091, "youngs_modulus_gpa": 95.255, "mean_coordination": 5.829, "mean_bond_length_angstrom": 2.096, "formation_energy_ev_per_atom": -3.046, "static_dielectric_constant": 32.848, "refractive_index": 2.41, "tauc_gap_ev": 3.879, "bulk_modulus_gpa": 96.038, "shear_modulus_gpa": 35.684, "electronic_dielectric_constant": 5.446, "hse06_gap_between_levels_at_gamma_ev": 3.817, "failures": [], "structure_from_the_learned_potential": {"cubic_cell_side_angstrom": 10.735, "positions_angstrom": {"O": [[0.801, 3.563, 10.486], [6.011, 10.463, 6.166], [0.231, 1.013, 6.606], [1.699, 9.715, 6.076], [9.144, 8.601, 2.292], [7.404, 2.039, 3.186], [7.236, 10.129, 3.825], [9.349, 9.411, 6.949], [0.484, 8.687, 0.625], [6.545, 4.286, 8.116], [6.529, 9.022, 8.529], [3.735, 10.254, 4.457], [9.802, 1.132, 2.21], [5.854, 6.791, 7.218], [7.928, 5.551, 5.601], [1.213, 1.562, 4.407], [9.232, 4.647, 9.506], [8.454, 2.711, 0.627], [5.299, 4.893, 5.684], [5.4, 3.936, 2.262], [1.363, 4.361, 5.485], [9.916, 3.447, 6.98], [7.318, 8.287, 5.81], [10.346, 6.698, 6.648], [7.715, 8.162, 0.105], [9.979, 6.173, 0.942], [9.776, 7.7, 9.311], [3.893, 8.824, 7.236], [7.206, 5.339, 0.338], [0.542, 9.978, 8.549], [9.54, 10.401, 4.541], [3.236, 8.1, 3.186], [2.081, 3.993, 2.443], [3.38, 1.105, 6.806], [1.52, 2.153, 8.422], [1.959, 7.039, 5.184], [1.535, 7.525, 7.936], [1.176, 4.747, 8.217], [4.539, 6.277, 9.322], [4.876, 1.016, 1.724], [9.677, 3.121, 4.432], [4.015, 3.67, 8.441], [1.021, 9.534, 3.383], [9.623, 1.903, 9.106], [8.086, 4.608, 2.558], [4.83, 7.81, 5.124], [5.25, 9.42, 0.29], [3.383, 2.117, 10.611], [5.798, 0.764, 9.79], [4.954, 6.565, 1.457], [8.209, 0.859, 6.733], [4.892, 2.127, 4.483], [1.957, 6.62, 1.563], [2.893, 10.65, 9.311], [2.823, 4.865, 10.713], [8.663, 10.498, 9.507], [3.25, 5.974, 7.137], [7.885, 10.713, 1.037], [6.713, 6.632, 3.456], [0.38, 0.6, 0.114], [10.336, 3.942, 1.898], [2.843, 7.962, 10.11], [2.639, 10.021, 1.111]], "Pb": [[9.294, 6.19, 3.964], [3.149, 5.325, 4.032], [5.836, 3.122, 10.014], [7.61, 6.489, 8.888], [7.604, 3.321, 6.215], [5.444, 8.746, 2.726], [1.717, 1.646, 2.024]], "Ti": [[5.638, 2.203, 2.839], [3.598, 6.504, 0.24], [2.557, 3.29, 9.543], [1.875, 8.625, 2.086], [1.224, 4.876, 1.189], [1.393, 9.954, 10.282], [9.263, 1.057, 0.1], [10.525, 3.593, 8.769], [6.348, 6.412, 5.35], [0.652, 10.618, 4.89], [9.495, 0.391, 7.875], [9.039, 2.793, 2.733], [1.294, 5.885, 6.766], [8.914, 4.57, 0.611], [3.317, 7.475, 8.347], [1.938, 0.504, 7.699], [5.767, 8.713, 6.932], [3.087, 8.486, 5.1], [4.897, 5.064, 7.552], [6.919, 9.733, 10.223], [9.532, 7.87, 0.536], [4.534, 0.662, 5.505], [10.514, 8.181, 7.777], [6.39, 5.442, 2.026], [7.958, 10.028, 5.599], [0.312, 2.857, 5.597], [8.678, 10.289, 2.731], [4.332, 0.292, 10.734]]}}, "structure_relaxed_by_dft": {"cubic_cell_side_angstrom": 10.74, "positions_angstrom": {"O": [[0.853, 3.465, 10.513], [5.947, 10.46, 6.173], [0.24, 0.972, 6.614], [1.727, 9.667, 6.065], [9.141, 8.975, 2.227], [7.526, 1.97, 3.121], [7.143, 10.241, 3.852], [9.394, 9.406, 6.87], [0.501, 8.621, 0.631], [6.586, 4.306, 8.107], [6.685, 9.056, 8.476], [3.712, 10.297, 4.332], [9.871, 1.261, 2.17], [5.859, 6.821, 7.225], [7.973, 5.56, 5.552], [1.162, 1.487, 4.408], [9.35, 4.752, 9.56], [8.566, 2.829, 0.639], [5.33, 4.917, 5.695], [5.417, 3.846, 2.213], [1.442, 4.277, 5.558], [9.958, 3.43, 6.992], [7.253, 8.293, 5.733], [10.35, 6.633, 6.677], [7.589, 8.272, 0.147], [9.553, 6.437, 1.1], [9.725, 7.778, 9.319], [4.002, 8.926, 7.692], [7.133, 5.293, 0.342], [0.536, 9.955, 8.532], [9.488, 10.509, 4.512], [3.277, 7.991, 3.068], [2.192, 3.796, 2.503], [3.356, 1.068, 6.738], [1.55, 2.114, 8.416], [1.914, 6.93, 5.136], [1.521, 7.518, 7.922], [1.232, 4.723, 8.258], [4.56, 6.264, 9.355], [4.892, 0.97, 1.721], [9.774, 3.293, 4.388], [4.056, 3.664, 8.441], [1.109, 9.39, 3.485], [9.638, 1.922, 9.089], [8.052, 4.62, 2.619], [4.612, 7.955, 5.302], [5.231, 9.435, 0.236], [3.404, 2.069, 10.616], [5.756, 0.749, 9.713], [4.965, 6.526, 1.417], [8.181, 0.826, 6.757], [4.974, 2.128, 4.449], [1.894, 6.477, 1.576], [2.855, 10.642, 9.342], [2.928, 4.755, 0.005], [8.715, 10.505, 9.517], [3.27, 5.978, 7.148], [7.832, 0.186, 0.963], [6.478, 6.604, 3.494], [0.372, 0.527, 0.109], [10.365, 4.2, 1.903], [2.779, 7.879, 10.161], [2.625, 9.937, 1.116]], "Pb": [[9.607, 5.907, 4.023], [3.255, 5.213, 4.13], [5.881, 3.14, 10.005], [7.538, 6.589, 8.966], [7.608, 3.333, 6.233], [5.464, 8.756, 2.627], [1.818, 1.482, 2.076]], "Ti": [[5.708, 2.131, 2.803], [3.598, 6.433, 0.251], [2.602, 3.241, 9.524], [1.831, 8.531, 2.048], [1.369, 4.696, 1.249], [1.358, 9.884, 10.277], [9.305, 1.136, 0.087], [10.578, 3.616, 8.807], [6.454, 6.477, 5.359], [0.586, 10.578, 4.927], [9.499, 0.36, 7.88], [9.075, 2.893, 2.694], [1.335, 5.895, 6.784], [8.906, 4.726, 0.604], [3.316, 7.444, 8.419], [1.951, 0.466, 7.693], [5.675, 8.755, 6.972], [2.932, 8.494, 4.878], [4.928, 5.081, 7.524], [6.889, 9.861, 10.131], [9.383, 8.094, 0.561], [4.515, 0.649, 5.428], [10.494, 8.149, 7.773], [6.36, 5.392, 2.058], [7.914, 10.035, 5.579], [0.335, 2.835, 5.618], [8.563, 10.585, 2.723], [4.295, 0.269, 10.693]]}}, "run_times": ["melt and quench on the learned potential PET-MAD-S 1.6 (with VASP's single points, to correct its pressure), 6 runs (98 to 100 atoms): 5,068 to 8,589 s each on 4 vCPUs (AMD EPYC).", "r²SCAN+rVV10 relaxation in VASP, 6 runs (98 to 100 atoms): 450 to 8,115 s each on 16 vCPUs (AMD EPYC, Intel Xeon).", "r²SCAN response to a field in VASP, 4 runs (98 to 100 atoms): 913 to 2,374 s each on 16 vCPUs (AMD EPYC, Intel Xeon).", "r²SCAN response to a field in VASP (again, by damped steps, as the Born charges had missed their sum rule), 4 runs (98 to 100 atoms): 1,455 to 3,698 s each on 16 vCPUs (AMD EPYC, Intel Xeon).", "r²SCAN+rVV10 force constants in VASP, 4 runs (98 to 100 atoms): 1,019 to 1,418 s each on 16 vCPUs (AMD EPYC, Intel Xeon).", "r²SCAN+rVV10 elastic constants in VASP, 5 runs (98 to 100 atoms): 1,199 to 2,911 s each on 16 vCPUs (AMD EPYC).", "HSE06 levels in VASP, 4 runs (98 to 100 atoms): 253 to 698 s each on 16 vCPUs (AMD EPYC, Intel Xeon).", "r²SCAN optical spectrum in VASP, 4 runs (98 to 100 atoms): 583 to 1,404 s each on 16 vCPUs (AMD EPYC).", "r²SCAN+rVV10 elastic constants in VASP, with no result: 2,023 s on 16 vCPUs (AMD EPYC)."]}